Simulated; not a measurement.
{"formula": "Mn3GeS7", "space_group": "P1", "property": "one free layer's structure and bands, and the energy to peel it off the crystal", "method": {"name": "r²SCAN+rVV10, with HSE06 for the gap that is marked so", "program": "dft", "known_error": "Layers with moments or a Hubbard U are all but untested against measurement, and in our tests of r²SCAN+rVV10 on others its exfoliation energies lay within the wide scatter of measurements for three crystals and 35% under the one measurement for a fourth, the gaps of 11 monolayers were on average a fifth narrower than tunnelling spectra give on a substrate (which itself narrows them), and the ionisation energies of three dichalcogenides were within 0.15 eV of the usual values on a substrate, so that with the narrow gaps their affinities came out 0.4 to 0.6 eV too large, while wide-gap BN's ionisation energy was 1.5 eV too small. Those tests were all without HSE06."}, "notes": ["The gap is called direct or indirect in the zone of the layer's magnetic cell.", "Here k is in the reciprocal vectors of the layer's cell.", "The layer is polar, so its ionisation energies and affinities are for its lower face and then its upper one, by the heights in its structure.", "The layer's values leave out spin–orbit coupling.", "The free layer keeps the order of spins that it has within the crystal, and no other was tried.", "The shortest contact between the crystal's layers is S–S.", "The layer was relaxed with about 14 Å of vacuum between its images, keeping its symmetry, and wasn't tested for distortions or unstable vibrations. Its cell is converged to about 0.3% by its stress, with any steps made between relaxations in fixed cells.", "The space group and the ground state are the bulk crystal's, as are the sizes of the errors in the later notes, though their warnings about the method hold for the layer too.", "The remaining notes are on the crystal's structure and ground state.", "Without a U, the gap in r²SCAN+rVV10 of a compound with moments on an open d shell can be several times too narrow.", "r²SCAN+rVV10 can choose the wrong magnetic order, or give one to a crystal that really has none."], "caution": "Some of these results are doubtful; see the notes after them.", "structure": {"free_layer": {"layer_group_in_its_standard_setting": "p1", "cell": {"a": 6.837, "b": 11.769, "gamma": 91.07}, "columns": ["element", "x", "y", "height_Å", "moment_within_its_sphere_μB"], "atoms": [["Mn", 0.504, 0.0152, -0.124, 2.99], ["Mn", 0.504, 0.5152, -0.124, -2.99], ["Mn", 0.9972, 0.0002, -0.06, 3.48], ["Mn", 0.9972, 0.5002, -0.06, -3.48], ["Mn", 0.7369, 0.2767, 0.004, 3.48], ["Mn", 0.7369, 0.7766, 0.004, -3.48], ["Ge", 0.2768, 0.276, 0.192, 0.0], ["Ge", 0.2768, 0.776, 0.192, 0.0], ["S", 0.7511, 0.4348, -1.466, 0.05], ["S", 0.7511, 0.9348, -1.466, -0.05], ["S", 0.2475, 0.4232, -1.391, 0.08], ["S", 0.2475, 0.9232, -1.391, -0.08], ["S", 0.5003, 0.1839, -1.359, -0.11], ["S", 0.5003, 0.6839, -1.359, 0.11], ["S", 0.7585, 0.101, 1.062, -0.15], ["S", 0.7585, 0.601, 1.062, 0.15], ["S", 0.2489, 0.0964, 1.125, -0.08], ["S", 0.2489, 0.5964, 1.125, 0.08], ["S", 0.9964, 0.3337, 1.32, -0.1], ["S", 0.9964, 0.8337, 1.32, 0.1], ["S", 0.4989, 0.3661, 1.466, 0.07], ["S", 0.4989, 0.8661, 1.466, -0.07]], "relaxed_in": "r²SCAN+rVV10"}, "bulk_crystal": {"cell": {"a": 5.893, "b": 6.864, "c": 6.509, "alpha": 106.5, "beta": 114.46, "gamma": 91.04}, "sites": [["Mn", "1a", 0, 0, 0], ["Mn", "1a", 0.0326, 0.5088, 0.0072], ["Mn", "1a", 0.5422, 0.7339, 0.9796], ["Ge", "1a", 0.5296, 0.2664, 0.9538], ["S", "1a", 0.0935, 0.1922, 0.7883], ["S", "1a", 0.1045, 0.7062, 0.7965], ["S", "1a", 0.4721, 0.5678, 0.2245], ["S", "1a", 0.5545, 0.9328, 0.7528], ["S", "1a", 0.6017, 0.4218, 0.7224], ["S", "1a", 0.978, 0.8195, 0.2439], ["S", "1a", 0.9555, 0.316, 0.2356]], "relaxed_in": "r²SCAN+rVV10", "starting_structure": "a calculated one from the Alexandria database"}}, "values": {"exfoliation_energy_meV_per_Å2": 16.2, "exfoliation_energy_meV_per_atom": 59, "layer_band_gap_eV": 0.72, "layer_gap_is_direct": false, "layer_least_direct_gap_eV": 0.85, "layer_valence_top_at": "Γ", "layer_conduction_bottom_at": "k = (0.5, −0.5)", "layer_band_gap_hse06_eV": 1.3, "layer_ionisation_energy_eV": [5.96, 6.05], "layer_electron_affinity_eV": [5.24, 5.33], "layer_step_in_vacuum_level_eV": 0.09, "layer_magnetic_order": "antiferromagnetic", "layer_thickness_between_outermost_nuclei_Å": 2.93, "layer_strain_when_freed_percent": {"least": -0.4, "greatest": -0.1}, "layer_spacing_in_the_crystal_Å": 5.61, "shortest_contact_between_layers_Å": 3.45}, "ground_state": {"method": "r²SCAN+rVV10", "program": "dft", "energy_above_hull_meV_per_atom": 109, "magnetic_order": "antiferromagnetic"}, "notes_on_the_results": {"notes": ["Where the edges lie is less sure than the gap, since other valleys may come close.", "In HSE06, by the DFT code, at the same positions and without spin–orbit coupling or a dipole correction, the layer's gap is 1.30 eV. The crystal's gap in HSE06 is 0.95 eV.", "The cell given is the layer's magnetic one, with 2 times the area of its chemical cell."]}, "run_times": {"this_property": ["r²SCAN+rVV10 single point, 12 runs (22 atoms, spin-polarised): from 19 s (15 k-points, cell with vacuum) to 43 s (105 k-points) on 16 vCPUs (AMD EPYC), summing to 5.5 min.", "r²SCAN+rVV10 relaxation in a fixed cell, 5 runs (22 atoms, 15 k-points, spin-polarised, cell with vacuum): from 26 s (4 steps) to 43 s (5 steps) on 16 vCPUs (AMD EPYC), summing to 2.6 min.", "r²SCAN+rVV10 single point with band energies, 2 runs (22 atoms, 15 k-points, spin-polarised, cell with vacuum): 2.0 min (bands at 56 k-points) and 3.0 min (bands at 81 k-points) on 16 vCPUs (AMD EPYC).", "HSE06 single point with band energies (22 atoms, 4 k-points, bands at 4 k-points, spin-polarised, cell with vacuum): 74 s on 32 vCPUs (AMD EPYC).", "HSE06 single point with band energies, 2 runs (22 atoms, 18 k-points, bands at 2 k-points, spin-polarised): 60 to 72 s each on 16 vCPUs (AMD EPYC).", "PBEsol+U single point, 6 runs (22 atoms, 8 k-points, spin-polarised): 10 to 17 s each on 4 vCPUs (AMD EPYC), summing to 82 s.", "PBEsol+U search for the lowest filling of the orbitals (22 atoms, 8 k-points, spin-polarised, light settings): 19 s on 4 vCPUs (AMD EPYC).", "Together these used 4.9 vCPU-hours."]}}